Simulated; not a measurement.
{"formula": "EuOs2P2", "space_group": "I4/mmm", "property": "electric field gradients and quadrupole couplings", "method": {"name": "r²SCAN", "program": "dft", "known_error": "These runs use the DFT code's usual PAW data, as the ground state did."}, "notes": ["The gradients are for atoms at rest. Vzz is the tensor's principal value of largest size. A coupling is the size of eQVzz/h, for the isotope's tabulated quadrupole moment Q (Stone, IAEA, INDC(NDS)-0833, 2021).", "Spin–orbit coupling is left out, which can move the gradients at and beside Eu and Os. In our tests it moved some heavy elements' by next to nothing, and Bi's in Bi₂Se₃ by over half.", "We haven't compared a gradient at Eu with measurement, so the known error doesn't cover it.", "We haven't compared a gradient at Os with measurement, so the known error doesn't cover it.", "The gradients are those of the magnetic state, whose order, uneven filling of the orbitals or slight distortion can give a site a gradient or an asymmetry that the structure's symmetry forbids. Where it makes a site's atoms differ, the largest is given. An NQR line leaves out the hyperfine field of that order, which would split it.", "The remaining notes are on the crystal's structure and ground state.", "A real form can lie above another if it is made at high pressure or temperature. DFT can also misrank two forms, as r²SCAN puts rutile above anatase, and hcp Co above bcc.", "r²SCAN puts Eu's filled 4f levels too high, which narrows the gap of a compound of divalent Eu or closes it, and its volume can be 5% too small.", "r²SCAN can choose the wrong magnetic order in a metal."], "caution": "Some of these results are doubtful; see the notes after them.", "structure": {"cell": {"a": 4.055, "c": 10.739}, "sites": [["Eu", "2a", 0, 0, 0], ["Os", "4d", 0, 0.5, 0.25], ["P", "4e", 0, 0, 0.3562]], "relaxed_in": "r²SCAN", "starting_structure": "a calculated one from the Materials Project"}, "values": {"sites": {"Eu": {"Vzz_1e21_V_per_m2": -8.91, "asymmetry": 0.0, "isotope": "151Eu", "quadrupole_coupling_size_MHz": 194, "highest_NQR_line_MHz": 58.3}, "Os": {"Vzz_1e21_V_per_m2": 19.3, "asymmetry": 0.0, "Vzz_axis": "along c", "isotope": "189Os", "quadrupole_coupling_size_MHz": 400, "highest_NQR_line_MHz": 200}, "P": {"Vzz_1e21_V_per_m2": 0.36, "asymmetry": 0.0}}}, "ground_state": {"method": "r²SCAN", "program": "dft", "energy_above_hull_meV_per_atom": 8, "magnetic_order": "ferromagnetic"}, "notes_on_the_results": {"notes": ["By Löwdin's projections in the DFT code, Os's d orbitals hold 7.26 electrons, and dxy + dx²−y² − (dxz + dyz)/2 − dz² is −0.22, with z along the axis of Vzz. These counts move charge from anions to cations, so they compare only between sites with like neighbours, and to about 0.03 electron. A positive imbalance makes Vzz more positive, but uneven p orbitals, which aren't counted, often outweigh it.", "At Eu and P, a coarser mesh of k-points may change the gradient by up to a quarter, or by 0.04 × 10²¹ V/m² where it is small.", "The remaining notes are on the crystal's structure and ground state.", "The crystal lies 8 meV per atom above another structure of this formula, one from our own calculations in space group Fddd."]}, "run_times": {"this_property": ["r²SCAN single point with electric field gradients (5 atoms, 4,608 k-points, spin-polarised): 1.9 min on 4 vCPUs (Intel Xeon).", "r²SCAN single point with electric field gradients on a coarser k-mesh as a check (5 atoms, 2,048 k-points, spin-polarised): 1.8 min on 4 vCPUs (Intel Xeon).", "r²SCAN single point (5 atoms, 972 k-points, spin-polarised): 43 s on 4 vCPUs (AMD EPYC).", "Together these used 18 vCPU-minutes."]}}